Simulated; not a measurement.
{"formula": "Ti3O5(OH)2", "space_group": "C2/m", "property": "the gap in a hybrid that is tuned to an exact condition in this crystal", "method": {"name": "an optimally tuned hybrid, starting from the crystal as relaxed in r²SCAN+rVV10", "program": "Our DFT code; Quantum ESPRESSO 7.5 and the patched development version 8.0dev_s227 for the tuning; Wannier90 4.0.3", "run_in": "an optimally tuned hybrid", "in_general": "It is a PBE-based variant of Wing et al.'s hybrid (arXiv:2012.03278). Exact exchange has a share 1/ε∞ at long range. At short range it is tuned until removing an electron from a valence Wannier function costs its level's depth. Elements beyond Ni bring spin–orbit coupling. On 16 simple solids' measured cells, ours missed measured gaps by 0.13 eV on average, 0.4 at worst, allowing for omitted zero-point motion. Quantum ESPRESSO gives the energies, Wannier90 the function, pydefect the images' term and our DFT code the bands. Our own scripts find the share and the function's level and spread, and take spin–orbit coupling and off-mesh edges from a simpler hybrid.", "caveats": ["With r²SCAN's permittivity in place of a hybrid's, this version's gaps lay 0.1 eV under the published method's on average in 16 solids, and 0.3 eV under at most."]}, "notes": ["The crystal as relaxed in r²SCAN+rVV10 was calculated, with no atom moved, in a hybrid based on PBE whose share of exact exchange changes smoothly with the distance between electrons, from one value to another, and is half-way at 1.3 Å. That distance, set by a range parameter of 0.2 per bohr, is held fixed. Quantum ESPRESSO and Wannier90 tuned the share, and our DFT code gave the bands.", "The share at short range was tuned on a Wannier function of the topmost isolated valence bands (19 per formula unit), the one whose mean level was highest in a first trial. Its centre is at O, and its spread is 0.96 Å²."], "values": {"band_gap_by_the_optimally_tuned_hybrid_in_eV": 5.68, "excess_of_the_least_direct_gap_over_the_band_gap_by_the_optimally_tuned_hybrid_in_eV": 0.06, "tuned_share_of_exact_exchange_at_short_range_in_%": 29, "spread_of_the_Wannier_function_that_it's_tuned_on_in_Å²": 0.96}, "structure": {"cell": {"a": 15.793, "b": 3.724, "c": 9.412, "beta": 98.29}, "sites": [["Ti", "4i", 0.1229, 0, 0.349], ["Ti", "4i", 0.1736, 0, 0.0172], ["Ti", "4i", 0.2286, 0, 0.7162], ["O", "4i", 0.0131, 0, 0.3581], ["O", "4i", 0.0779, 0, 0.1165], ["O", "4i", 0.133, 0, 0.8322], ["O", "4i", 0.1695, 0, 0.545], ["O", "4i", 0.2393, 0, 0.244], ["O", "4i", 0.2936, 0, 0.9545], ["O", "4i", 0.3467, 0, 0.6699], ["H", "4i", 0.0163, 0, 0.104], ["H", "4i", 0.044, 0, 0.6983]], "relaxed_in": "r²SCAN+rVV10", "starting_structure": "a calculated one from the Materials Project"}, "notes_on_the_results": {"notes": ["At long range the share is 23.7%, the inverse of the electronic permittivity, which by perturbation theory in r²SCAN is 4.23, the mean of the principal values 3.71, 4.38 and 4.59.", "In exact theory, taking an electron out of the highest filled level costs just that level's depth. A solid's bands are too spread out to show whether a hybrid obeys this, so it is asked of the function. In a cell of 72 atoms, with 0.53 eV added for the hole's periodic images, taking the electron out cost within 0.01 eV of the depth at a share of 29%, and 0.16 eV less than the depth at a share of 33%. A straight line through those gives the tuned share, 29.0%. An error of a tenth in the images' term would move that by 1.3 points.", "Band gap in the tuned hybrid, without spin–orbit coupling: 5.68 eV, indirect, from a point near k = (0.22, 0.13, 0.2) to the zone-boundary point k = (1, 0, 0). The least direct gap is 5.74 eV, at a point near k = (0.3, 0, 0.2). Here k is in the reciprocal axes of the conventional cell."]}, "run_times": {"this_calculation": ["Our DFT code, r²SCAN DFPT permittivity and Born charges with their ground state (24 atoms, 36 k-points, further k-points of its own for the field's response): 10 s on 16 vCPUs (AMD EPYC).", "pydefect, image-charge correction: 2 s on 4 vCPUs (AMD EPYC).", "Our DFT code, PBE-based global hybrid single point with band energies (24 atoms, 25 k-points, bands at 11 k-points): 2.9 min on 16 vCPUs (Intel Xeon).", "Our DFT code, range-separated hybrid single point (24 atoms, 25 k-points): 31 s on 16 vCPUs (AMD EPYC)."]}}